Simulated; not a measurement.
{"formula": "TiO2", "space_group": "Pbca", "property": "point defect", "of": {"defect": "O vacancy", "site": ["O", "8c", 0.1829, 0.5103, 0.3511]}, "method": {"name": "HSE06 supercell at one k-point, with the atoms held where r²SCAN left them after a search in PBEsol, and corrected for its size", "program": "VASP 6.6.1, with our DFT code for the band gap and the permittivities, and pydefect 0.10.1 for the correction", "known_error": "Seven anion vacancies' levels were 0.5 eV from measured ones on average."}, "notes": ["A shallow level's depth isn't the hybrid's own, since the model takes its mass and permittivity from the study in r²SCAN. In such a compound of Ti, HSE06's gap may be too wide as well as too narrow, and the levels' depths err with it.", "The remaining notes are on the crystal's structure and ground state.", "The gap in r²SCAN is typically 20 to 30% too narrow, by our tests."], "caution": "Some of these results are doubtful; see the notes after them.", "values": {"host_band_gap_eV": 3.87, "stable_charges": [2, 1, 0], "further_charges_may_be_stable": true, "transition_levels": [{"charges": "+2/+1", "above_valence_band_eV": 3.85, "below_conduction_band_eV": 0.02, "kind": "shallow donor"}, {"charges": "+1/0", "above_valence_band_eV": 3.87, "below_conduction_band_eV": 0.0, "kind": "shallow donor"}]}, "structure": {"cell": {"a": 5.135, "b": 9.189, "c": 5.454}, "sites": [["Ti", "8c", 0.1382, 0.129, 0.0944], ["O", "8c", 0.0353, 0.7302, 0.11], ["O", "8c", 0.1829, 0.5103, 0.3511]], "relaxed_in": "r²SCAN", "starting_structure": "a measured one from the Crystallography Open Database"}, "ground_state": {"method": "r²SCAN", "program": "our DFT code", "energy_above_hull_meV_per_atom": 0, "magnetic_order": "none"}, "notes_on_the_results": {"notes": ["Charges from +2 to 0 were calculated, in a supercell of 96 atoms whose images lie 10.7 Å apart. There, at one mean-value k-point, away from Γ, VASP relaxed six defect structures with PBEsol, and then, with r²SCAN, the best at each charge that the defect held. A relaxation stops, often at its first step in the second functional, once it is predicted to gain under 4 meV more in the first or 8 meV in the second, and that gain is counted. One that runs out of steps may have up to 50 meV left. The size correction (after Kumagai and Oba) uses a static permittivity of 51 to 78 by axis. Of two sites it is on the one that is lowest at a charge of +2, by 0.40 eV in PBEsol. Its other charges were started only there, and on another site its levels may differ.", "VASP then ran HSE06 on two of the defect's structures and on the perfect cell, with the atoms held. Those are the states that were stable in r²SCAN or might become so, and the hybrid hasn't tested any other charge. The valence-band top is the perfect cell's highest level, moved by r²SCAN's step from its k-point to the true top, and the gap of 3.9 eV is HSE06's by our DFT code.", "As the Fermi level rises through the gap, the defect's charge goes from +2 to +1, then 0. (+2/+1) is shallow: no deeper state of its electron was found, and a hydrogen-like model with a calculated band mass of 1.6 free-electron masses binds it by roughly 0.023 eV. (+1/0) is shallow: no deeper state of its electron was found, and a hydrogen-like model with a calculated band mass of 1.6 free-electron masses binds it by under 0.01 eV. No negative state was found to be stable in the gap.", "Counting from the valence-band top, the study from r²SCAN's energies, in the same gap, has (+2/+1) shallow, about 0.023 eV from the conduction-band bottom by a hydrogen-like model; (+1/0) shallow, under 0.01 eV from the conduction-band bottom by a hydrogen-like model.", "At a charge of +2, its 3 nearest Ti (at first 1.86 to 2.00 Å away) move about 0.25 Å outwards.", "In HSE06 some of the charge is in a band at a charge of +1, so that state is left out.", "No run was made at a negative charge, since the search stops where PBEsol shows no level of the defect's own for more electrons, so such a state isn't ruled out.", "These further numbers aren't settled. A state at a charge of +1 isn't counted, since some of the charge is in a band. If it is counted, then by HSE06's own states, at +2 and +1, (+2/+1) lies 0.11 eV below the conduction-band bottom. The energy of so spread an electron depends on the cell. At its one k-point, the perfect crystal's lowest empty level lies 0.01 eV above the conduction-band bottom, and the electron gains up to 0.13 eV by exchange with itself.", "Another form of this crystal is 5 meV per atom lower, so this one may be unstable to a distortion that this supercell can't hold."]}, "run_times": {"this_property": ["Our DFT code, r²SCAN single point (24 atoms, 36 k-points): 10 s on 4 vCPUs (AMD EPYC).", "Our DFT code, HSE06 single point with band energies (24 atoms, 54 k-points, bands at 1 k-point): 77 s on 16 vCPUs (AMD EPYC).", "Our DFT code, r²SCAN single point with band energies (24 atoms, 72 k-points, bands at 4 k-points): 15 s on 4 vCPUs (AMD EPYC).", "Our DFT code, r²SCAN DFPT Γ-point phonons, permittivity and Born charges with their ground state (24 atoms, 72 k-points, further k-points of its own for the field's response): 79 s on 16 vCPUs (AMD EPYC).", "pydefect, finite-size charge corrections, 11 runs: 2 to 3 s each on 4 vCPUs, summing to 27 s.", "Its runs, timed or not, include those on the perfect crystal, and the semilocal search for the defect's structures."]}}